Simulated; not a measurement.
{"formula": "CaMg2Ti2O7", "space_group": "Cmc2_1", "property": "band gap", "method": {"name": "HSE06, without phonons or spin–orbit coupling, but for the values that name the coupling", "program": "dft"}, "notes": ["Coordinates of k are in the reciprocal axes of the conventional cell."], "structure": {"cell": {"a": 17.934, "b": 5.277, "c": 5.393}, "sites": [["Ca", "4a", 0, 0.2367, 0], ["Mg", "8b", 0.1943, 0.2155, 0.114], ["Ti", "8b", 0.109, 0.2531, 0.5596], ["O", "4a", 0, 0.329, 0.5679], ["O", "8b", 0.0895, 0.0548, 0.2451], ["O", "8b", 0.1279, 0.4316, 0.8657], ["O", "8b", 0.2092, 0.1479, 0.4969]], "relaxed_in": "r²SCAN", "starting_structure": "a calculated one from the Open Quantum Materials Database"}, "values": {"band_gap_eV": 4.21, "gap_type": "indirect, but nearly direct", "valence_top_at": "Γ", "conduction_bottom_at": "zone-boundary point k = (1, 0, 0)", "least_direct_gap_eV": 4.23, "least_direct_gap_at": "Γ", "band_gap_with_spin_orbit_eV": 4.2}, "ground_state": {"method": "r²SCAN", "program": "dft", "energy_above_hull_meV_per_atom": 51, "band_gap_eV": 3.02, "magnetic_order": "none"}, "notes_on_the_results": {"notes": ["The gap with spin–orbit coupling is HSE06's, less the 0.01 eV that the coupling takes from the gap in r²SCAN on this structure."], "on_the_method": {"known_error": "In our tests on 35 oxides of early transition metals to which it gave over 4 eV, HSE06's gap was always wider than the measured one, mostly an edge of absorption, by 1.0 eV on average."}}, "run_times": {"this_property": ["HSE06 single point with band energies (24 atoms, 36 k-points, bands at 4 k-points): 47 s on 16 vCPUs (AMD EPYC).", "r²SCAN+SOC single point with band energies (24 atoms, 36 k-points, with a search for the band edges over many further k-points): 77 s on 16 vCPUs (AMD EPYC).", "Together these used 33 vCPU-minutes.", "Of these, the runs added for a study of the band edges with spin–orbit coupling (methods run: r²SCAN+SOC) used 21 vCPU-minutes.", "A calculation may also rest on runs that weren't added for it."]}}